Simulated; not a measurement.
{"formula": "SrF2", "space_group": "Fm-3m", "property": "the electronic and static permittivities, Born charges and optical vibrations at Γ", "method": {"name": "the dielectric response, starting from the crystal as relaxed in PBE+D3", "program": "our DFT code", "run_in": "PBE+D3", "as_run": ["Our DFT code calculated the response to a field and the vibrations at Γ by perturbation theory in PBE+D3, for the relaxed crystal."], "by_quantity": ["birefringence: PBE+D3, of the electrons alone, at long wavelengths; in size", "refractive index: PBE+D3, of the electrons alone, at long wavelengths"], "in_general": "Perturbation theory gives the electronic permittivity and, except in most magnets, the Born charges. Where it can't take the ground state's functional, another stands in. Harmonic vibrations give the ions' part. Against measurements, r²SCAN's electronic permittivity was typically 5% off (HSE06's 2%), at worst 31% high or 66% low, and the top frequency 3%. Across 120 crystals, r²SCAN's static permittivity was typically 4% off below 20, and 21% above. Our DFT code gives the electrons' response and force constants. A repeat uses VASP. Our own scripts take slopes where runs give only forces or Berry phases, impose symmetry and sum rules, find the modes, and apply Gonze and Lee's formulas."}, "notes": ["Our DFT code calculated the response to a field and the vibrations at Γ by perturbation theory in PBE+D3, for the relaxed crystal."], "structure": {"cell": {"a": 5.817}, "sites": [["Sr", "4a", 0, 0, 0], ["F", "8c", 0.25, 0.25, 0.25]], "relaxed_in": "PBE+D3", "starting_structure": "a measured one from the Crystallography Open Database"}, "values": {"electronic_permittivity": 2.24, "static_permittivity": 7.4, "refractive_index": 1.496, "birefringence": 0, "lowest_optical_vibration_at_Γ_in_cm⁻¹": 206, "highest_vibration_at_Γ_without_the_longitudinal_shift_in_cm⁻¹": 280, "highest_vibration_at_Γ_with_the_longitudinal_shift_in_cm⁻¹": 375}, "notes_on_the_results": {"notes": ["Electronic permittivity ε∞, with the ions held: 2.24. Well below the gap and above the vibrations, the mean gives a refractive index of 1.496.", "Born charges in e, as means over directions: Sr +2.41, F −1.21.", "Static permittivity, with the ions free and the cell held: 7.41. The ions' part comes from the vibration at 206 cm⁻¹, whose kinetic energy is 70% F and 30% Sr.", "Optical vibrations at Γ, without the longitudinal shift, in cm⁻¹: 206* (×3), 280 (×3). Those marked * are infrared-active. The lowest one's kinetic energy is 70% F and 30% Sr, and the highest one's 100% F. With the field that a long polar wave brings, the highest frequency in any direction is 375 cm⁻¹, and that vibration's kinetic energy is 70% F and 30% Sr."]}, "run_times": {"this_calculation": ["Our DFT code, PBE+D3 DFPT Γ-point phonons, permittivity and Born charges with their ground state (3 atoms, 6×6×6 k-mesh): 11 s on 4 vCPUs (Intel Xeon)."]}}